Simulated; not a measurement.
{"formula": "Zn2AlCr3Se8", "space_group": "R-3m", "property": "dielectric response", "method": {"name": "r²SCAN finite displacements for the vibrations and the Born charges, by forces and Berry phases, and PBEsol+U (U = 2.8 eV on Cr) perturbation theory for the electronic permittivity, at 0 K, in its magnetic order", "program": "dft", "known_error": "In our tests on magnetic insulators, nearly all with a U, PBEsol's electronic permittivity on its own structures was typically 17% above the measured one (17 crystals, whose mean errors ran from 5 to 40%), and in CrN, where it stood in as it does here, both permittivities were about 35% above those of one measured film."}, "notes": ["The indices and the reflectance, at normal incidence, hold well below the gap and above the vibrations, and the polarisability is by Clausius and Mossotti's relation. A single permittivity is a mean over directions, and the single index and the reflectance follow from the mean electronic permittivity. The principal indices are listed lowest first, and the birefringence is their spread.", "Tensors have x along a and y in the plane of a and b, and a Born tensor is that of the atom at its site's listed position, with a row for each direction of the field. An element's sites are numbered in the structure's order.", "The listed frequencies are harmonic, at Γ and transverse, with each degenerate set given once. Stability away from Γ wasn't calculated.", "The remaining notes are on the crystal's structure and ground state.", "r²SCAN can choose the wrong magnetic order, or give one to a crystal that really has none."], "caution": "Some of these results are doubtful; see the notes after them.", "values": {"static_permittivity": 13.9, "electronic_permittivity": 10.9, "ionic_permittivity": 3.04, "refractive_index": 3.3, "principal_refractive_indices": [3.257, 3.322, 3.322], "birefringence": 0.064, "reflectance_below_the_gap": 0.286, "electronic_polarisability_Å3_per_formula_unit": 53.7, "static_permittivity_tensor": [[14.0, 0, 0], [0, 14.0, 0], [0, 0, 13.9]], "electronic_permittivity_tensor": [[11.0, 0, 0], [0, 11.0, 0], [0, 0, 10.6]], "born_charges_e": [{"site": "Zn", "mean": 2.34, "tensor": [[2.19, 0, 0], [0, 2.19, 0], [0, 0, 2.64]]}, {"site": "Al", "mean": 2.99, "tensor": [[2.27, 0, 0], [0, 2.27, 0], [0, 0, 4.42]]}, {"site": "Cr", "mean": 1.94, "tensor": [[1.55, 0, 0], [0, 2.97, -0.38], [0, -0.27, 1.3]]}, {"site": "Se1", "mean": -1.61, "tensor": [[-1.49, 0, 0], [0, -1.49, 0], [0, 0, -1.86]]}, {"site": "Se2", "mean": -1.71, "tensor": [[-1.8, 0.09, 0.25], [0.09, -1.69, -0.14], [0.38, -0.22, -1.65]]}], "infrared_active_frequencies_cm-1": [94, 95, 97, 148, 195, 200, 213, 237, 245, 267, 278, 291, 312, 333], "permittivity_that_each_adds": [0.43, 0.06, 0.0, 0.05, 0.15, 0.26, 0.13, 0.03, 0.0, 0.99, 0.55, 0.0, 0.2, 0.18], "other_optical_frequencies_cm-1": [99, 107, 108, 138, 145, 150, 178, 180, 218, 219, 232, 244], "highest_polar_longitudinal_frequency_cm-1": 345}, "structure": {"cell": {"a": 7.462, "c": 18.253}, "sites": [["Zn", "6c", 0, 0, 0.3758], ["Al", "3a", 0, 0, 0], ["Cr", "9d", 0.5, 0, 0.5], ["Se", "6c", 0, 0, 0.2409], ["Se", "18h", 0.1542, 0.8458, 0.0866]], "relaxed_in": "r²SCAN", "starting_structure": "a calculated one, made by putting other elements into a structure from the Materials Project or the Crystallography Open Database and relaxing it with the learned potential PET-OMat"}, "ground_state": {"method": "r²SCAN", "program": "dft", "energy_above_hull_meV_per_atom": 6, "magnetic_order": "antiferromagnetic"}, "notes_on_the_results": {"notes": ["Perturbation theory here doesn't take r²SCAN with spin, so the electronic permittivity is PBEsol+U's, on the same structure. HSE06 gave no electronic permittivity. The response to a field didn't converge with the k-points of our usual mesh, and no finer one was run. So PBEsol stood in for HSE06, with a U of 2.8 eV on Cr. In our tests PBEsol+U's value was 8 to 34% above HSE06's in seven magnets, and 81% in one with a narrow gap, so it doesn't compare well with another crystal's in HSE06.", "Of the 3.04 that the ions add to the mean permittivity, 0.99 comes from the vibration at 267 cm⁻¹ (kinetic energy 73% Cr and 23% Se), 0.55 from that at 278 cm⁻¹ (62% Cr, 23% Se and 14% Al) and 0.43 from that at 94 cm⁻¹ (50% Se, 34% Zn and 12% Cr). The polar vibrations' mean frequency, weighted by what each adds and taken over inverse squares, is 178 cm⁻¹.", "The lowest optical vibration's kinetic energy is 50% Se, 34% Zn and 12% Cr, and the highest one's 70% Al and 20% Cr.", "With so narrow a gap the electronic permittivity can be far off.", "The structure's symmetry forbids piezoelectricity.", "For comparison, the crystal was relaxed again and calculated wholly in PBEsol, with a U of 2.8 eV on Cr. Its volume there is 1.2% smaller. Its gap on the k-mesh is then 0.92 eV. That gives a mean electronic permittivity of 10.85 and a static one of 13.4, with the lowest vibration at 87 cm⁻¹. That relaxation, and any run in PBEsol with phonons or Berry phases, count in this record's times, but not in its values.", "A separate calculation in HSE06, on the structure that is given, and free to go on to a finer k-mesh, gave a mean electronic permittivity of 8.34.", "The remaining notes are on the crystal's structure and ground state.", "Without a U, the gap in r²SCAN of a compound with moments on an open d shell can be several times too narrow."]}, "run_times": {"this_property": ["r²SCAN finite-difference Γ-point phonons with their ground state (28 atoms, 49 k-points, spin-polarised): 7.3 min on 16 vCPUs (AMD EPYC).", "r²SCAN single point with Berry-phase polarisation, 12 runs (28 atoms, 5×5×5 k-mesh, spin-polarised): 53 s to 2.9 min each on 16 vCPUs (AMD EPYC), summing to 24 min.", "HSE06 single point (28 atoms, 16 k-points, spin-polarised): 84 s on 16 vCPUs (AMD EPYC).", "HSE06 DFPT permittivity and Born charges with their ground state (28 atoms, 16 k-points, spin-polarised): 35 min on 32 vCPUs (AMD EPYC).", "PBEsol+U single point (28 atoms, 25 k-points, spin-polarised): 16 s on 4 vCPUs (AMD EPYC).", "PBEsol+U single point, 3 runs (28 atoms, spin-polarised): from 9 s (64 k-points) to 26 s (128 k-points) on 16 vCPUs (AMD EPYC), summing to 47 s.", "PBEsol+U single point with band energies, 6 runs (28 atoms, 64 k-points, spin-polarised): from 14 s (bands at 4 k-points) to 30 s (bands at 40 k-points) on 16 vCPUs (AMD EPYC), summing to 2.2 min.", "PBEsol+U DFPT permittivity and Born charges with their ground state (28 atoms, 49 k-points, further k-points of its own for the field's response, spin-polarised): 3.1 min on 16 vCPUs (AMD EPYC).", "PBEsol+U relaxation (28 atoms, 32 k-points, spin-polarised, 5 steps): 17 s on 16 vCPUs (AMD EPYC).", "PBEsol+U DFPT Γ-point phonons, permittivity and Born charges with their ground state (28 atoms, 49 k-points, further k-points of its own for the field's response, spin-polarised): 5.3 min on 16 vCPUs (AMD EPYC).", "Together these used 30 vCPU-hours."]}}